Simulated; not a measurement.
{"formula": "MoRh3", "space_group": "P6_3/mmc", "property": "surface energy and work function", "of": {"face": "(0 0 0 1)", "termination": "MoRh3, with MoRh3 at 2.17 Å beneath it as cut"}, "method": {"name": "r²SCAN on a slab", "program": "dft", "known_error": "In our r²SCAN tests, work functions were 0.2 eV too low on average and up to 0.7 (37 faces of 16 crystals), and five elements' mean surface energies within 21% of measurement; compounds' are untested."}, "notes": ["The surface stress is rough: in our test on one face of a metal, it went from 0.8 to 1.9 N/m with the mesh and the thickness.", "The cut breaks 23.2 Mo–Rh (2.68 Å) and 23.2 Rh–Rh (2.68 Å) bonds per nm², for the two new faces together.", "The slab is bare and stoichiometric. A learned potential (PET-OMat) chose its cut and starting positions, from which r²SCAN relaxed it. A reconstruction may have been missed, and no other thickness was tried."], "values": {"surface_energy_J_per_m2": 2.54, "work_function_eV": 5.19, "tensile_surface_stress_averaged_over_directions_N_per_m": 3.5, "outer_atoms_move_out_from_slab_middle_A": {"Mo": -0.13, "Rh": -0.03}}, "structure": {"cell": {"a": 5.459, "c": 4.339}, "sites": [["Mo", "2c", "1/3", "2/3", 0.25], ["Rh", "6h", 0.8333, 0.6666, 0.25]], "relaxed_in": "r²SCAN", "starting_structure": "a measured one from the Crystallography Open Database", "slab": {"atoms": 24, "thickness_A": 13.0, "surface_cell": {"a": 5.46, "b": 5.46, "gamma": 120.0}}}, "ground_state": {"method": "r²SCAN", "program": "dft", "energy_above_hull_meV_per_atom": 0, "magnetic_order": "none"}, "run_times": {"this_property": ["The learned potential PET-OMat, first guess at the structure, which DFT may not use (8 atoms): 6 s on 4 vCPUs (AMD EPYC).", "The learned potential PET-OMat, screening and relaxations of candidate slabs, 3 runs (at most 112 atoms): from 35 s (1 face) to 1.9 min (12 faces) on 16 vCPUs, summing to 3.4 min.", "r²SCAN relaxation in a fixed cell, 4 runs (cell with vacuum): from 37 s (24 atoms, 49 k-points, 4 steps) to 3.4 min (32 atoms, 49 k-points, 6 steps) on 16 vCPUs (AMD EPYC), summing to 6.8 min.", "r²SCAN single point, 4 runs (cell with vacuum): from 12 s (24 atoms, 100 k-points) to 60 s (32 atoms, 100 k-points) on 16 vCPUs (AMD EPYC), summing to 2.5 min.", "r²SCAN single point, 3 runs (8 atoms): from 19 s (1,500 k-points) to 80 s (1,820 k-points) on 4 vCPUs (AMD EPYC), summing to 2.8 min.", "Together these used 3.5 vCPU-hours.", "These runs were for 4 cuts of its faces together."]}}